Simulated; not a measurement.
{"formula": "Rb2AsHCl6", "space_group": "Cm", "property": "relaxed structure and formation energy", "method": {"name": "r²SCAN+rVV10", "program": "dft"}, "notes": ["A learned potential took the relaxation's first steps, and DFT finished it. No distortion of lower symmetry was looked for, except any that an order of spins or orbitals brings, so the crystal may be unstable against one.", "The hull is built from a list of measured and predicted phases of these elements, in the same method. Most of those were relaxed by a learned potential and then loosely by DFT, which in a few left the potential's cell as it was.", "A label such as Cl1 counts that element's sites, in the structure's order.", "The formation energy is relative to bcc Rb, grey As, H₂ molecules and Cl₂ molecules.", "Our list of phases has no other structure of this formula, so none was compared.", "The gap of a halide in r²SCAN+rVV10 is typically 25 to 35% too narrow, by our tests."], "values": {"formation_energy_eV_per_atom": -1.441, "energy_above_hull_meV_per_atom": 13, "cohesive_energy_eV_per_atom": 2.93, "band_gap_eV": 3.47, "gap_is_direct": false, "least_direct_gap_eV": 3.74, "density_g_per_cm3": 2.93, "volume_Å3_per_atom": 26.07, "magnetic_order": "none", "dimensions_of_bonding": 3, "is_polar": true, "nearest_neighbours_Å": {"H–Cl": 1.5, "As–Cl": 2.25, "Rb–Cl": 3.32}, "neighbours": {"Rb": "11 Cl at 3.32 to 3.94 Å [1 more Cl at 4.08 Å]", "As": "4 Cl (1 at 2.25, 1 at 2.29 and 2 at 2.49 Å)", "H": "2 Cl at 1.50 and 1.59 Å (178° apart)", "Cl1 and Cl2": "1 As at 2.25 to 2.29 Å and 4 Rb (2 at 3.42 to 3.43 and 2 at 3.92 to 3.94 Å)", "Cl3": "1 H at 1.50 Å and 4 Rb (2 at 3.49 and 2 at 3.86 Å)", "Cl4": "1 H at 1.59 Å and 2 Rb at 3.32 Å (Rb–Cl–Rb 106°)", "Cl5": "1 As at 2.49 Å and 4 Rb at 3.39 to 3.56 Å"}, "shortest_distances_of_other_pairs_Å": {"Rb–As": 4.33}, "lowest_mixture_of_other_formulas": [{"formula": "Rb3As2Cl9", "space_group": "P-3m1", "share_of_atoms": 0.7, "formation_energy_eV_per_atom": -1.555, "structure_is_from": "OQMD"}, {"formula": "RbH2Cl3", "space_group": "C2/c", "share_of_atoms": 0.3, "formation_energy_eV_per_atom": -1.218, "structure_is_by_analogy": true}], "energy_above_that_mixture_meV_per_atom": 13}, "structure": {"cell": {"a": 9.89, "b": 10.893, "c": 6.765, "beta": 134.33}, "sites": [["Rb", "4b", 0, 0.2435, 0], ["As", "2a", 0.4833, 0, 0.4838], ["H", "2a", 0.7886, 0, 0.2461], ["Cl", "2a", 0.2273, 0, 0.016], ["Cl", "2a", 0.3143, 0, 0.5935], ["Cl", "2a", 0.7469, 0, 0.4216], ["Cl", "2a", 0.8233, 0, 0.0488], ["Cl", "4b", 0.4972, 0.2289, 0.4966]], "relaxed_in": "r²SCAN+rVV10", "before_relaxation": {"source": "a calculated one from the Alexandria database", "space_group": "Cm", "cell": {"a": 10.091, "b": 11.56, "c": 6.925, "beta": 133.15}, "sites": [["Rb", "4b", 0, 0.2396, 0], ["As", "2a", 0.4849, 0, 0.4877], ["H", "2a", 0.7803, 0, 0.2269], ["Cl", "2a", 0.2299, 0, 0.0346], ["Cl", "2a", 0.3276, 0, 0.612], ["Cl", "2a", 0.7464, 0, 0.3981], ["Cl", "2a", 0.8175, 0, 0.0201], ["Cl", "4b", 0.4966, 0.2174, 0.4951]]}}, "notes_on_the_results": {"notes": ["No moments survive from a start with parallel spins.", "The band gap is indirect, from a point near k = (0, 0.39, 0.5) to the zone-boundary point k = (0.5, 0.5, 0). The least direct gap lies at the zone-boundary point k = (0.5, 0.5, 0). Here k is in the reciprocal axes of the conventional cell."], "on_the_method": {"known_error": "On compounds with a large volume per atom in our tests, it missed measured formation enthalpies by 0.06 eV per atom and volumes by 1.7% on average. Its competing phases and elements may have used any of our builds. Put on one zero, their energies agreed within 0.13 meV per atom in nine of ten, but about one magnetic run in fifty ended in another state."}}, "run_times": {"relaxation_and_ground_state": ["The learned potential PET-MAD, first guess at the structure, which DFT may not use (10 atoms): 16 s on 4 vCPUs (AMD EPYC).", "r²SCAN+rVV10 single point (10 atoms, 36 k-points, spin-polarised): 12 s on 4 vCPUs (AMD EPYC).", "r²SCAN+rVV10 single point (10 atoms, 150 k-points): 5 s on 16 vCPUs (AMD EPYC).", "r²SCAN+rVV10 relaxation (10 atoms, 36 k-points, 10 steps): 25 s on 16 vCPUs (Intel Xeon).", "r²SCAN+rVV10 single point with band energies (10 atoms, 36 k-points, bands at 85 k-points): 11 s on 16 vCPUs (Intel Xeon).", "r²SCAN+rVV10 single point with band energies (10 atoms, 36 k-points, bands at 21 k-points): 8 s on 4 vCPUs (AMD EPYC).", "Together these used 13 vCPU-minutes."]}}